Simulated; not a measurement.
{"formula": "NaAlF4", "space_group": "Cmcm", "property": "surface energy and band edges", "of": {"face": "(0 1 0)", "termination": "Na, with 2 F at 0.38 Å beneath it as cut"}, "method": {"name": "r²SCAN on a slab, with HSE06 for the band edges that are marked so", "program": "dft", "known_error": "In our tests on ten faces, ionisation energies were on average 0.4 eV off in HSE06 and 0.8 in r²SCAN, and up to 1.1 and 1.7 too low (MgO), and seven faces' affinities 0.3 and 0.4 eV off on average, and up to 0.9 and 1.2; the surface energy is untested."}, "notes": ["The band edges are the crystal's own, and leave out the face's states in the gap.", "The cut breaks 21.0 Na–F (2.36 Å) bonds per nm², for the two new faces together.", "The slab is bare and stoichiometric. A learned potential (PET-OMat) chose its cut and starting positions, from which r²SCAN relaxed it, with its middle held. A reconstruction may have been missed.", "The remaining notes are on the crystal's structure and ground state.", "The gap of a halide in r²SCAN is typically 25 to 35% too narrow, by our tests."], "caution": "Some of these results are doubtful; see the notes after them.", "values": {"surface_energy_J_per_m2": 0.32, "ionisation_energy_eV": 8.39, "electron_affinity_eV": 0.65, "ionisation_energy_hse06_eV": 9.52, "electron_affinity_hse06_eV": 0.33, "filled_surface_states_above_valence_top_eV": 0.2, "tensile_surface_stress_averaged_over_directions_N_per_m": 0.0, "outer_atoms_move_out_from_slab_middle_A": {"Na": -0.38}}, "structure": {"cell": {"a": 3.622, "b": 14.913, "c": 5.251}, "sites": [["Na", "4c", 0, 0.3046, 0.25], ["Al", "4c", 0, 0.0852, 0.25], ["F", "4a", 0, 0, 0], ["F", "4c", 0, 0.581, 0.25], ["F", "8f", 0, 0.1701, 0.487]], "relaxed_in": "r²SCAN", "starting_structure": "a measured one from the Crystallography Open Database", "slab": {"atoms": 36, "thickness_A": 22.4, "surface_cell": {"a": 3.62, "b": 5.25, "gamma": 90.0}}}, "ground_state": {"method": "r²SCAN", "program": "dft", "energy_above_hull_meV_per_atom": 2, "magnetic_order": "none"}, "notes_on_the_results": {"notes": ["The gap is wider than any in our tests, so the band edges may be off by more than in those."]}, "run_times": {"this_property": ["The learned potential PET-OMat, first guess at the structure, which DFT may not use (12 atoms): 10 s on 4 vCPUs (AMD EPYC).", "The learned potential PET-OMat, screening and relaxations of candidate slabs, 3 runs (at most 128 atoms): from 92 s (1 face) to 15 min (14 faces) on 16 vCPUs (AMD EPYC), summing to 20 min.", "r²SCAN relaxation in a fixed cell, 8 runs (cell with vacuum): from 6 s (36 atoms, 20 k-points, 2 steps) to 49 s (108 atoms, 8 k-points, 7 steps) on 16 vCPUs (AMD EPYC), summing to 3.4 min.", "r²SCAN single point, 9 runs: from 7 s (24 atoms, 45 k-points) to 23 s (36 atoms, 24 k-points, cell with vacuum) on 4 vCPUs, summing to 2.3 min.", "r²SCAN single point, 7 runs (cell with vacuum): from 8 s (48 atoms, 4 k-points) to 30 s (72 atoms, 12 k-points) on 16 vCPUs, summing to 2.4 min.", "r²SCAN single point with band energies, 4 runs (cell with vacuum): from 16 s (36 atoms, 24 k-points, bands at 33 k-points) to 70 s (108 atoms, 8 k-points, bands at 18 k-points) on 16 vCPUs, summing to 2.6 min.", "r²SCAN single point with band energies, 2 runs (12 atoms, bands at 1 k-point): 5 s (36 k-points) and 5 s (48 k-points) on 4 vCPUs (AMD EPYC).", "HSE06 single point, 5 runs: from 6 s (12 atoms, 36 k-points) to 54 s (72 atoms, 3 k-points, cell with vacuum) on 16 vCPUs, summing to 2.6 min.", "Together these used 8.4 vCPU-hours.", "These runs were for 4 cuts of its faces together."]}}